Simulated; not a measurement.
{"formula": "BeSe", "space_group": "F-43m", "property": "core-level binding energy in X-ray photoemission", "of": {"line": "Se 3d5/2"}, "method": {"name": "HSE06 without the valence electrons' spin–orbit coupling, with a core electron taken out of one atom in a supercell of 32 atoms, and the valence electrons relaxed (ΔSCF)", "program": "dft", "known_error": "In our tests without moments, this calculation in HSE06 put 15 measured lines of elements past Ti too low by 0.4 to 2.8 eV, so only differences between one element's crystals should be set against measurements."}, "notes": ["The hole leaves the supercell charged. The DFT code adds 0.46 eV for its periodic images, with the electrons' permittivity of 5.6 that it gives in r²SCAN.", "Counted from the valence band's top, an energy tells as much of that top as of the atom's charge, and a spectrum that is counted from the Fermi level would lie higher.", "The energies are the calculation's own, with no measured line to set their scale. In the supercell, the DFT code's search for a lower state of the electrons was off. Satellites, vibrations and surfaces are left out.", "The remaining notes are on the crystal's structure and ground state.", "The gap in r²SCAN is typically 20 to 30% too narrow, by our tests."], "values": {"binding_energy_from_the_valence_band_top_eV": 52.83, "counted_from": "the valence band's top"}, "structure": {"cell": {"a": 5.162}, "sites": [["Be", "4a", 0, 0, 0], ["Se", "4c", 0.25, 0.25, 0.25]], "relaxed_in": "r²SCAN", "starting_structure": "a calculated one from the Materials Project"}, "ground_state": {"method": "r²SCAN", "program": "dft", "energy_above_hull_meV_per_atom": 0, "magnetic_order": "none"}, "notes_on_the_results": {"notes": ["The same calculation in plain r²SCAN gives 54.10 eV. Part of that difference is the core's own, and alike in all of the element's crystals."]}, "run_times": {"this_property": ["HSE06 single point (2 atoms, 128 k-points): 6 s on 16 vCPUs (AMD EPYC).", "r²SCAN DFPT permittivity and Born charges with their ground state (2 atoms, 7×7×7 k-mesh, 7×7×7 k-mesh for the density and further k-points of its own for the field's response): 14 s on 4 vCPUs (Intel Xeon).", "pydefect, image-charge correction: 1 s on 4 vCPUs (Intel Xeon).", "HSE06 ΔSCF core-level binding energy from a ground state and a spin-polarised core-hole run (32 atoms, 2×2×2 k-mesh): 2.3 min on 16 vCPUs (AMD EPYC).", "r²SCAN single point (2 atoms, 128 k-points): 5 s on 4 vCPUs (Intel Xeon).", "r²SCAN ΔSCF core-level binding energy from a ground state and a spin-polarised core-hole run (32 atoms, 2×2×2 k-mesh): 12 s on 16 vCPUs (AMD EPYC).", "Together these used 43 vCPU-minutes."]}}